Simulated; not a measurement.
{"formula": "TlCrAsO6", "space_group": "C2", "property": "relaxed structure and formation energy", "method": {"name": "r²SCAN", "program": "our DFT code", "known_error": "On oxides and halides in our tests, it missed measured formation enthalpies by 0.07 eV per atom and volumes by 1% on average. Its competing phases and elements may have used any of our builds. Put on one zero, their energies agreed within 0.13 meV per atom in nine of ten, but about one magnetic run in fifty ended in another state."}, "notes": ["A learned potential took the relaxation's first steps, and DFT finished it. No distortion of lower symmetry was looked for, except any that an order of spins or orbitals brings, so the crystal may be unstable against one.", "The values with spin–orbit coupling rest on a further run, with no atom moved and the spins started along c. All the others leave it out. In our tests on six compounds, our DFT code and VASP differed by 0.01 eV per atom on average in the coupling's effect on the formation energy.", "The hull is built from a list of measured and predicted phases of these elements, in the same method. Most of those were relaxed by a learned potential and then loosely by DFT, which in a few left the potential's cell as it was.", "In our tests the cohesive energies of 22 transition metals missed by 0.4 eV per atom on average, and a compound carries its elements' errors in proportion.", "Without spin–orbit coupling, which lowers free atoms of Tl, Pb, Bi and Po, the cohesive energy is too high.", "A label such as O1 counts that element's sites, in the structure's order.", "Our list of phases has no other structure of this formula, so none was compared.", "r²SCAN can choose the wrong magnetic order, or give one to a crystal that really has none."], "caution": "Some of these results are doubtful; see the notes after them.", "values": {"formation_energy_eV_per_atom": -1.462, "energy_above_hull_meV_per_atom": 35, "cohesive_energy_eV_per_atom": 4.29, "band_gap_eV": 0.29, "gap_is_direct": true, "least_direct_gap_eV": 0.29, "density_g_per_cm3": 7.08, "volume_Å3_per_atom": 11.13, "magnetic_order": "ferromagnetic", "kind_of_order_is_decided_in_this_method": false, "net_moment_μB_per_formula_unit": 2.0, "formation_energy_with_spin_orbit_eV_per_atom": -1.448, "band_gap_with_spin_orbit_eV": 0.29, "dimensions_of_bonding": 3, "is_polar": true, "nearest_neighbours_Å": {"As–O": 1.81, "Cr–O": 1.82, "Tl–O": 2.26}, "neighbours": {"Tl": "6 O (4 at 2.26 and 2 at 2.33 Å) [TlO₆ octahedron]", "Cr": "6 O (2 at 1.82, 2 at 1.93 and 2 at 1.94 Å) [CrO₆ octahedron, angles 75 to 99°]", "As": "6 O (2 at 1.81, 2 at 1.82 and 2 at 1.87 Å) [AsO₆ octahedron, angles 81 to 96°]", "O1": "1 As at 1.82 Å, 1 Cr at 1.94 Å (As–O–Cr 102°) and 1 Tl at 2.26 Å", "O2": "1 As at 1.81 Å, 1 Cr at 1.93 Å (As–O–Cr 98°) and 1 Tl at 2.26 Å", "O3": "1 Cr at 1.82 Å, 1 As at 1.87 Å (Cr–O–As 100°) and 1 Tl at 2.33 Å"}, "shortest_distances_of_other_pairs_Å": {"Tl–Cr": 3.66}, "lowest_mixture_of_other_formulas": [{"formula": "TlAs2O6", "space_group": "P-31m", "share_of_atoms": 0.5, "formation_energy_eV_per_atom": -1.237, "structure_is_from": "OQMD"}, {"formula": "TlCr3O8", "space_group": "C2/m", "share_of_atoms": 0.333, "formation_energy_eV_per_atom": -1.878, "structure_is_from": "the Materials Project"}, {"formula": "TlCrO4", "space_group": "Pnma", "share_of_atoms": 0.167, "formation_energy_eV_per_atom": -1.513, "structure_is_from": "the Materials Project"}], "energy_above_that_mixture_meV_per_atom": 35}, "structure": {"cell": {"a": 4.994, "b": 8.506, "c": 4.719, "beta": 91.5}, "sites": [["Tl", "2a", 0, 0, 0], ["Cr", "2b", 0, 0.6708, 0.5], ["As", "2b", 0, 0.3283, 0.5], ["O", "4c", 0.1309, 0.4904, 0.713], ["O", "4c", 0.1794, 0.1857, 0.7188], ["O", "4c", 0.1943, 0.8094, 0.7169]], "relaxed_in": "r²SCAN", "before_relaxation": {"source": "a calculated one from the Alexandria database", "space_group": "C2", "cell": {"a": 5.083, "b": 8.662, "c": 4.785, "beta": 91.48}, "sites": [["Tl", "2a", 0, 0, 0], ["Cr", "2b", 0, 0.6701, 0.5], ["As", "2b", 0, 0.328, 0.5], ["O", "4c", 0.1307, 0.4902, 0.7137], ["O", "4c", 0.1792, 0.1858, 0.7199], ["O", "4c", 0.1946, 0.8097, 0.7173]]}}, "notes_on_the_results": {"notes": ["Another state ties with parallel spins, which are shown by convention.", "Through its 6 O, Tl shares corners with 6 Cr and 6 As. Through its 6 O, Cr shares edges with 3 As, and corners with 6 Tl. Through its 6 O, As shares edges with 3 Cr, and corners with 6 Tl.", "The formation energy is relative to hcp Tl, antiferromagnetic bcc Cr, black As (not its usual form) and O₂ molecules.", "The relaxed crystal is itself among the listed phases, one from Alexandria.", "The magnetic order is undecided, since the lowest states are too close to rank with confidence.", "The gap depends on the order: in r²SCAN and on the same k-points, another state, with opposed spins and no net moment, has a gap that is 0.24 eV wider.", "The band gap is direct, at the zone-boundary point k = (0, 1, 0). Both edges of the gap belong to the majority spin. Here k is in the reciprocal axes of the conventional cell.", "Spin–orbit coupling changes the gap by at most a third, and on average narrows the direct gaps by under a third of the least one, so the bands are taken not to be inverted by it.", "Without a U, the gap in r²SCAN of a compound with moments on an open d shell can be several times too narrow."]}, "run_times": {"relaxation_and_ground_state": ["The learned potential PET-OMat, first guess at the structure, which DFT may not use (9 atoms): 7 s on 4 vCPUs (Intel Xeon).", "Our DFT code, r²SCAN single point, 11 runs (9 atoms): from 12 s (96 k-points, spin-polarised) to 60 s (8×8×8 k-mesh, spin-polarised) on 4 vCPUs, summing to 4.7 min.", "Our DFT code, r²SCAN single point, 11 runs (spin-polarised, light settings): from 6 s (18 atoms, 96 k-points) to 23 s (36 atoms, 72 k-points) on 16 vCPUs, summing to 2.1 min.", "Our DFT code, r²SCAN relaxation (9 atoms, 180 k-points, spin-polarised, 10 steps): 52 s on 4 vCPUs (AMD EPYC).", "Our DFT code, r²SCAN relaxation (9 atoms, 384 k-points, spin-polarised, 2 steps): 3 s on one H100 GPU.", "Our DFT code, r²SCAN relaxation (18 atoms, 192 k-points, spin-polarised, 5 steps): 31 s on 16 vCPUs (Intel Xeon).", "Our DFT code, r²SCAN single point with band energies (9 atoms, 384 k-points, bands at 348 k-points, spin-polarised): 36 s on 16 vCPUs (Intel Xeon).", "Our DFT code, r²SCAN single point with band energies, 2 runs (9 atoms, spin-polarised): 24 s (120 k-points, bands at 18 k-points) and 56 s (384 k-points, bands at 14 k-points) on 4 vCPUs (Intel Xeon Platinum 8488C).", "Our DFT code, r²SCAN+SOC single point with band energies, 2 runs (9 atoms, 120 k-points): 30 s (bands at 18 k-points) and 2.0 min (with a search for the band edges over many further k-points) on 4 vCPUs (Intel Xeon).", "Together these used 90 vCPU-minutes and 3 s of an H100."]}}